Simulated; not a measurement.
{"conductor": "IrAl (CsCl type)", "boundary": "Σ41 (540)[001] symmetric tilt boundary", "disorientation_deg": 12.7, "series": ["The resistance of grain boundaries in IrAl (CsCl type): symmetric tilt about [001]", "The resistance of the Σ41 (540)[001] symmetric tilt boundary in cubic conductors"], "method": "Landauer transmission at zero bias between two semi-infinite perfect crystals, from plane-wave PAW DFT in our DFT code, in r²SCAN, PBEsol, LAK (the meta-GGA of Lebeda, Aschebrock and Kümmel) and PBEsol+SOC (with spin–orbit coupling), all on one structure. The junction's potential comes from a slab of 252 atoms, with about 15 Å or more of each crystal, k-points that span 57 Å or more, Fermi–Dirac occupations at 300 K and no search for lower electronic states. Each crystal's potential comes from a bulk run of its own. The plane waves fade out smoothly around 570 eV in r²SCAN, 330 eV in PBEsol, 570 eV in LAK and 330 eV in PBEsol+SOC. The conductance per area, G, is averaged over the electrons' energies at 300 K, with the atoms at rest, and is summed over 688 inequivalent k-points in r²SCAN, which the program refined. With G₁ and G₂ the perfect crystals' ballistic conductances, the specific resistance is 1/G − (1/G₁ + 1/G₂)/2, a formula that takes the arriving electrons' directions to be randomised. 1 fΩ m² is 10⁻¹⁵ Ω m². In r²SCAN, PBEsol, LAK and PBEsol+SOC we left out the program's second self-consistent run, at 300 K and on refined k-points.", "structure_found_by": "The clean boundary is flat, ordered and at 0 K. 5,811 trials on interatomic potentials, ranked by the learned potential PET-MAD, proposed its forms, at the crystal's own composition. r²SCAN relaxed the best in a periodic bicrystal, whose boundaries are about 17 Å apart, and this is the lowest that ended soundly, or the simplest that ties with it. It was then set between two perfect crystals at r²SCAN's lattice, which were held at the offset of that bicrystal's grains, and r²SCAN relaxed the 29 Å between them again, in a slab with about 7 Å or more of each.", "tests": "On 15 ordered grain boundaries in 11 conductors, 25 Å of each crystal in the slab changed the resistance by at most 0.5%. Relaxing a region about 10 Å thicker around each of those boundaries changed its resistance by at most 2%. As a second code, SIESTA with TBtrans repeated 200 of our smaller ordered boundaries in PBEsol, on the same structures and by the same formula. Of those, 95 had a guest, and 183 were drawn at random. It gave no result on 2 more. Our DFT code's whole resistance differed from SIESTA's by a median 1.3%, and by at most 20%.", "lab_check": "We found no usable measurement of the resistance of a boundary or fault in such a compound. On elemental metals' clean boundaries this method missed its lab check, as in earlier studies, since real polycrystals resisted up to several times as much.", "doubts": ["Some of these results are doubtful; see the notes after them."], "results": {"r²SCAN": {"specific_resistance_fOhm_m2": 4.41, "conductance_per_fOhm_m2": 0.1308, "perfect_crystal's_ballistic_conductance_per_fOhm_m2": 0.31, "percent_of_channels_reflected": 57.8, "program's_estimate_of_the_k_sum's_error_in_the_conductance_percent": 0.6}, "PBEsol": {"specific_resistance_fOhm_m2": 4.07, "conductance_per_fOhm_m2": 0.1399, "perfect_crystal's_ballistic_conductance_per_fOhm_m2": 0.325, "percent_of_channels_reflected": 57.0, "program's_estimate_of_the_k_sum's_error_in_the_conductance_percent": 0.7}, "LAK": {"specific_resistance_fOhm_m2": 5.34, "conductance_per_fOhm_m2": 0.1126, "perfect_crystal's_ballistic_conductance_per_fOhm_m2": 0.282, "percent_of_channels_reflected": 60.1, "program's_estimate_of_the_k_sum's_error_in_the_conductance_percent": 0.7}, "PBEsol+SOC": {"specific_resistance_fOhm_m2": 4.83, "conductance_per_fOhm_m2": 0.1236, "perfect_crystal's_ballistic_conductance_per_fOhm_m2": 0.306, "percent_of_channels_reflected": 59.7, "program's_estimate_of_the_k_sum's_error_in_the_conductance_percent": 0.8}}, "range_across_methods_as_percent_of_their_mean": 27.2, "resistivity_that_one_such_boundary_across_a_line_every_10_nm_would_add_uOhm_cm": {"r²SCAN": 44.1, "PBEsol": 40.7, "LAK": 53.4, "PBEsol+SOC": 48.3}, "copper_calculated_likewise": {"boundary": "Σ5 (210)[001] symmetric tilt boundary", "specific_resistance_fOhm_m2": {"r²SCAN": 0.142, "PBEsol": 0.14, "LAK": 0.146}, "this_boundary's_over_that": {"r²SCAN": 31, "PBEsol": 29, "LAK": 37}}, "the_boundary": {"about": "In r²SCAN, for the clean boundary in the periodic bicrystal. A bond joins unlike atoms within 3.24 Å. An atom is disturbed if its neighbours lie, as a root mean square, over a tenth of the shortest bond from their places in either grain. The grains are distorted even in their middles, so the bicrystal's two boundaries interact. ", "lattice_constants_A": [2.994, 2.994, 2.994], "energy_J_m2": 1.273, "excess_volume_A3_per_A2": 0.34, "repeat's_area_A2": 57.4, "the_boundary's_plane_is": "no mirror or glide plane", "disturbed_atoms_per_nm2": 24.4, "net_bonds_missing_per_nm2": 10.5, "shortest_distances_A": {"bicrystal": {"Al–Al": 2.51, "Al–Ir": 2.44, "Ir–Ir": 2.67}, "bulk": {"Al–Al": 2.99, "Al–Ir": 2.59, "Ir–Ir": 2.99}}}, "its_electrons": {"method": "r²SCAN", "percent_reflected_at_0.15_eV_below_the_Fermi_level_at_it_and_0.15_eV_above": [55, 58, 61]}, "structure": {"repeat_in_the_plane_A": [[2.9936, 0.0, 0.0], [0.0, 19.1684, 0.0]], "lower_crystal": {"fills_the_heights_below_A": 2.415, "vectors_A": [[2.9936, 0.0, 0.0], [0.0, 19.1684, 0.0], [0.0, 4.2077, 0.4675]], "atoms_A": [["Ir", -1.497, 0.35, 6.506], ["Al", 0.0, 0.116, 8.61]]}, "atoms_between_A": [["Al", 0.0, 2.922, 2.512], ["Ir", 1.497, 5.029, 2.763], ["Al", 0.0, 7.144, 2.976], ["Ir", 1.497, 9.252, 3.237], ["Al", 0.0, 11.356, 3.461], ["Ir", 1.497, 13.455, 3.714], ["Al", 0.0, 15.549, 3.942], ["Ir", 1.497, 17.645, 4.176], ["Al", 0.0, 0.578, 4.393], ["Ir", 1.497, 2.686, 4.615], ["Al", 0.0, 4.802, 4.837], ["Ir", 1.497, 6.919, 5.077], ["Al", 0.0, 9.029, 5.327], ["Ir", 1.497, 11.135, 5.576], ["Al", 0.0, 13.23, 5.827], ["Ir", 1.497, 15.319, 6.062], ["Al", 0.0, 17.409, 6.294], ["Ir", 1.497, 0.34, 6.493], ["Al", 0.0, 2.451, 6.701], ["Ir", 1.497, 4.571, 6.915], ["Al", 0.0, 6.692, 7.156], ["Ir", 1.497, 8.807, 7.42], ["Al", 0.0, 10.909, 7.684], ["Ir", 1.497, 13.006, 7.94], ["Al", 0.0, 15.092, 8.207], ["Ir", 1.497, 17.174, 8.403], ["Al", 0.0, 0.102, 8.609], ["Ir", 1.497, 2.217, 8.778], ["Al", 0.0, 4.339, 8.991], ["Ir", 1.497, 6.462, 9.221], ["Al", 0.0, 8.576, 9.528], ["Ir", 1.497, 10.687, 9.78], ["Al", 0.0, 12.786, 10.077], ["Ir", 1.497, 14.867, 10.328], ["Al", 0.0, 16.941, 10.572], ["Ir", 1.497, 19.033, 10.693], ["Al", 0.0, 1.975, 10.874], ["Ir", 1.497, 4.109, 11.04], ["Al", 0.0, 6.242, 11.294], ["Ir", 1.497, 8.337, 11.596], ["Al", 0.0, 10.442, 11.889], ["Ir", 1.497, 12.561, 12.172], ["Al", 0.0, 14.638, 12.552], ["Ir", 1.497, 16.717, 12.691], ["Al", 0.0, 18.789, 12.863], ["Ir", 1.497, 1.726, 12.921], ["Al", 0.0, 3.857, 13.113], ["Ir", 1.497, 5.996, 13.326], ["Al", 0.0, 8.147, 13.793], ["Ir", 1.497, 10.266, 13.963], ["Al", 0.0, 12.333, 14.327], ["Ir", 1.497, 14.331, 14.69], ["Al", 0.0, 16.398, 14.979], ["Ir", 1.497, 18.523, 14.997], ["Al", 0.0, 1.479, 15.051], ["Ir", 1.497, 3.582, 15.117], ["Al", 0.0, 5.861, 15.342], ["Ir", 1.497, 7.955, 15.86], ["Al", 0.0, 10.177, 16.035], ["Ir", 1.497, 16.022, 17.191], ["Al", 0.0, 13.771, 17.091], ["Al", 0.0, 18.25, 17.145], ["Ir", 1.497, 1.297, 17.169], ["Al", 0.0, 3.439, 17.175], ["Ir", 1.497, 5.473, 17.221], ["Ir", 1.497, 11.685, 17.869], ["Al", 0.0, 9.607, 18.488], ["Ir", 1.497, 7.625, 18.788], ["Al", 0.0, 5.571, 19.151], ["Ir", 1.497, 3.419, 19.26], ["Al", 0.0, 1.312, 19.269], ["Ir", 1.497, 18.356, 19.305], ["Al", 0.0, 16.205, 19.352], ["Ir", 1.497, 14.151, 19.678], ["Al", 0.0, 12.073, 19.945], ["Ir", 1.497, 9.997, 20.523], ["Al", 0.0, 7.89, 20.775], ["Ir", 1.497, 5.742, 21.153], ["Al", 0.0, 3.611, 21.292], ["Ir", 1.497, 1.477, 21.405], ["Al", 0.0, 18.546, 21.465], ["Ir", 1.497, 16.478, 21.628], ["Al", 0.0, 14.385, 21.793], ["Ir", 1.497, 12.331, 22.192], ["Al", 0.0, 10.233, 22.552], ["Ir", 1.497, 8.101, 22.883], ["Al", 0.0, 5.987, 23.161], ["Ir", 1.497, 3.835, 23.362], ["Al", 0.0, 1.713, 23.489], ["Ir", 1.497, 18.779, 23.644], ["Al", 0.0, 16.695, 23.776], ["Ir", 1.497, 14.638, 24.031], ["Al", 0.0, 12.557, 24.292], ["Ir", 1.497, 10.458, 24.645], ["Al", 0.0, 8.342, 24.926], ["Ir", 1.497, 6.208, 25.208], ["Al", 0.0, 4.078, 25.413], ["Ir", 1.497, 1.954, 25.597], ["Al", 0.0, 19.018, 25.757], ["Ir", 1.497, 16.936, 25.96], ["Al", 0.0, 14.858, 26.164], ["Ir", 1.497, 12.779, 26.444], ["Al", 0.0, 10.682, 26.728], ["Ir", 1.497, 8.566, 27.007], ["Al", 0.0, 6.445, 27.265], ["Ir", 1.497, 4.317, 27.484], ["Al", 0.0, 2.198, 27.682], ["Ir", 1.497, 0.095, 27.885], ["Al", 0.0, 17.17, 28.084], ["Ir", 1.497, 15.089, 28.318], ["Al", 0.0, 13.002, 28.562], ["Ir", 1.497, 10.904, 28.825], ["Al", 0.0, 8.794, 29.087], ["Ir", 1.497, 6.675, 29.333], ["Al", 0.0, 4.557, 29.561], ["Ir", 1.497, 2.442, 29.77], ["Al", 0.0, 0.337, 29.997], ["Ir", 1.497, 17.411, 30.21], ["Al", 0.0, 15.318, 30.451], ["Ir", 1.497, 13.225, 30.675], ["Al", 0.0, 11.127, 30.939], ["Ir", 1.497, 9.018, 31.163], ["Al", 0.0, 6.908, 31.426], ["Ir", 1.497, 4.789, 31.636]], "upper_crystal": {"fills_the_heights_above_A": 31.746, "vectors_A": [[-2.9936, 0.0, 0.0], [0.0, -19.1684, 0.0], [0.0, -4.2077, 0.4675]], "atoms_A": [["Ir", 1.497, 18.818, 23.682], ["Al", 0.0, 19.052, 25.785]]}}, "notes_on_the_results": {"doubts": ["Few or none of the search's random starts led straight to this form, so a lower one may well exist.", "An atom moved by 0.3 Å in the last relaxation, so this form differs from the bicrystal's.", "In r²SCAN, PBEsol, LAK and PBEsol+SOC: a crystal's potential in the slab strays from its bulk's by over 0.15 eV somewhere, so the slab may be too short.", "In the transmission's longer slab r²SCAN leaves a force of 0.15 eV/Å on a relaxed atom."]}, "run_times": ["r²SCAN relaxation between two leads, in our DFT code (184 atoms): 46 s on one H100.", "r²SCAN transmission in our DFT code (252 atoms): 511 s on one H100.", "PBEsol transmission in our DFT code (252 atoms): 305 s on one H100.", "LAK transmission in our DFT code (252 atoms): 603 s on one H100.", "PBEsol+SOC transmission in our DFT code (252 atoms): 1,566 s on one H100."]}